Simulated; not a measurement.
{"formula": "Hf3GaC", "space_group": "Cmcm", "property": "relaxed structure and formation energy", "method": {"name": "r²SCAN", "program": "dft", "known_error": "On alloys and other crystals with few anions or none in our tests, it missed measured formation enthalpies by 0.05 eV per atom and volumes by 1.5% on average. Its competing phases and elements may have used one too. Put on one zero, their energies agreed within 0.13 meV per atom in nine of ten, but about one magnetic run in fifty ended in another state."}, "notes": ["A learned potential took the relaxation's first steps, and DFT finished it. No distortion of lower symmetry was looked for, except any that an order of spins or orbitals brings, so the crystal may be unstable against one.", "The values with spin–orbit coupling rest on a further run, with no atom moved. All the others leave it out.", "The hull is built from a list of measured and predicted phases of these elements, in the same method. Most of those were relaxed by a learned potential and then loosely by DFT, which in a few left the potential's cell as it was.", "In our tests the cohesive energies of 22 transition metals missed by 0.4 eV per atom on average, and a compound carries its elements' errors in proportion.", "The states at the Fermi level are averaged over about 0.1 eV.", "A label such as Hf1 counts that element's sites, in the structure's order.", "Our list of phases has no other structure of this formula, so none was compared."], "values": {"formation_energy_eV_per_atom": -0.771, "energy_above_hull_meV_per_atom": 0, "cohesive_energy_eV_per_atom": 6.68, "band_gap_eV": 0.0, "states_at_fermi_level_per_eV_per_atom": 0.47, "unenhanced_sommerfeld_coefficient_mJ_per_K2_per_mol_of_atoms": 1.1, "density_g_per_cm3": 12.09, "volume_Å3_per_atom": 16.95, "magnetic_order": "none", "formation_energy_with_spin_orbit_eV_per_atom": -0.773, "band_gap_with_spin_orbit_eV": 0.0, "states_at_fermi_level_with_spin_orbit_per_eV_per_atom": 0.47, "dimensions_of_bonding": 3, "is_polar": false, "nearest_neighbours_Å": {"Hf–C": 2.27, "Hf–Ga": 2.83}, "neighbours": {"Hf1": "2 C at 2.28 Å (153° apart), 3 Ga (2 at 2.83 and 1 at 3.40 Å) and 10 Hf (4 at 3.18, 4 at 3.25 and 2 at 3.37 Å)", "Hf2": "2 C at 2.27 Å (96° apart), 3 Ga (2 at 2.84 and 1 at 2.95 Å) and 10 Hf at 3.04 to 3.62 Å", "Ga": "9 Hf (8 at 2.83 to 2.95 and 1 at 3.40 Å) and 2 Ga at 3.37 Å", "C": "6 Hf (4 at 2.27 and 2 at 2.28 Å) [CHf₆ octahedron, angles 84 to 96°]"}, "lowest_mixture_of_other_formulas": [{"formula": "Hf10Ga6C", "space_group": "P-31m", "share_of_atoms": 0.486, "formation_energy_eV_per_atom": -0.62, "structure_is_by_analogy": true}, {"formula": "Hf3C2", "space_group": "Fddd", "share_of_atoms": 0.429, "formation_energy_eV_per_atom": -0.929, "structure_is_from": "Alexandria"}, {"formula": "Hf2Ga", "space_group": "I4/mcm", "share_of_atoms": 0.086, "formation_energy_eV_per_atom": -0.466, "structure_is_from": "the Materials Project"}], "energy_above_that_mixture_meV_per_atom": -32}, "structure": {"cell": {"a": 3.366, "b": 11.342, "c": 8.88}, "sites": [["Hf", "4c", 0, 0.0477, 0.25], ["Hf", "8f", 0, 0.371, 0.046], ["Ga", "4c", 0, 0.748, 0.25], ["C", "4a", 0, 0, 0]], "relaxed_in": "r²SCAN", "before_relaxation": {"source": "a calculated one, made by putting other elements into a structure from the Materials Project or the Crystallography Open Database and relaxing it with the learned potential PET-OMat", "space_group": "Cmcm", "cell": {"a": 3.372, "b": 11.389, "c": 8.903}, "sites": [["Hf", "4c", 0, 0.047, 0.25], ["Hf", "8f", 0, 0.371, 0.0458], ["Ga", "4c", 0, 0.7474, 0.25], ["C", "4a", 0, 0, 0]]}}, "notes_on_the_results": {"notes": ["The formation energy is relative to hcp Hf, α-Ga and graphite.", "The relaxed crystal is itself among the listed phases, one from Alexandria.", "No lower state came from starting with parallel spins."]}, "run_times": {"relaxation_and_ground_state": ["The learned potential PET-MAD, first guess at the structure, which DFT may not use (10 atoms): 10 s on 4 vCPUs (AMD EPYC).", "r²SCAN single point, 5 runs (10 atoms): from 12 s (180 k-points, light settings) to 32 s (576 k-points) on 4 vCPUs (AMD EPYC), summing to 99 s.", "r²SCAN relaxation, 2 runs (10 atoms): 11 s (288 k-points, 5 steps) and 17 s (576 k-points, 4 steps) on 16 vCPUs (AMD EPYC).", "r²SCAN single point with band energies (10 atoms, 288 k-points, bands at 238 k-points): 11 s on 16 vCPUs (AMD EPYC).", "r²SCAN single point with density of states (10 atoms, 108 k-points, 864-point k-mesh for the density of states): 11 s on 16 vCPUs (AMD EPYC).", "r²SCAN+SOC single point with density of states (10 atoms, 108 k-points, 864-point k-mesh for the density of states): 35 s on 16 vCPUs (AMD EPYC).", "Together these used 30 vCPU-minutes."]}}